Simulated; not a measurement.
{"formula": "Sr2CoGe2", "space_group": "C2/m", "property": "electric field gradients and quadrupole couplings", "method": {"name": "r²SCAN", "program": "dft", "known_error": "In our tests on 74 crystals, none a known magnet or with a U, 83 quadrupole couplings lay typically 10% from the measured ones, but small ones can be far off, and in four salts with nearly degenerate d orbitals Fe's Mössbauer splittings were mostly 1.6 to 3 times too large."}, "notes": ["The gradients are for atoms at rest. Vzz is the tensor's principal value of largest size. A coupling is the size of eQVzz/h, for the isotope's tabulated quadrupole moment Q (Stone, IAEA, INDC(NDS)-0833, 2021). A site's number counts its element's sites in the structure's order.", "The gradients are those of the magnetic state, whose order, uneven filling of the orbitals or slight distortion can give a site a gradient or an asymmetry that the structure's symmetry forbids. Where it makes a site's atoms differ, the largest is given. An NQR line leaves out the hyperfine field of that order, which would split it.", "The remaining notes are on the crystal's structure and ground state.", "r²SCAN puts the magnetic metals Cr, Fe and Co too low in energy beside many of their compounds, so one that has been made can seem unstable, most of all where that element is among its competing phases.", "r²SCAN can give a metal moments that are too large, or that the real one lacks, and can choose the wrong order."], "caution": "Some of these results are doubtful; see the notes after them.", "structure": {"cell": {"a": 11.869, "b": 4.412, "c": 10.886, "beta": 120.61}, "sites": [["Sr", "4i", 0.0015, 0, 0.1649], ["Sr", "4i", 0.1813, 0, 0.6023], ["Co", "4i", 0.2866, 0, 0.1277], ["Ge", "4i", 0.3219, 0, 0.9313], ["Ge", "4i", 0.4963, 0, 0.3692]], "relaxed_in": "r²SCAN", "starting_structure": "a calculated one from the Alexandria database"}, "values": {"sites": {"Sr1": {"Vzz_1e21_V_per_m2": 2.8, "asymmetry": 0.68, "isotope": "87Sr", "quadrupole_coupling_size_MHz": 20.7, "highest_NQR_line_MHz": 3.31}, "Sr2": {"Vzz_1e21_V_per_m2": -3.35, "asymmetry": 0.05, "isotope": "87Sr", "quadrupole_coupling_size_MHz": 24.7, "highest_NQR_line_MHz": 4.12}, "Co": {"Vzz_1e21_V_per_m2": -4.14, "asymmetry": 0.36, "Vzz_axis": "at 67° to its shortest bond (to Ge)", "isotope": "59Co", "quadrupole_coupling_size_MHz": 42.0, "highest_NQR_line_MHz": 8.89}, "Ge1": {"Vzz_1e21_V_per_m2": 9.32, "asymmetry": 0.04, "isotope": "73Ge", "quadrupole_coupling_size_MHz": 44.2, "highest_NQR_line_MHz": 7.36}, "Ge2": {"Vzz_1e21_V_per_m2": 11.2, "asymmetry": 0.52, "isotope": "73Ge", "quadrupole_coupling_size_MHz": 53.1, "highest_NQR_line_MHz": 8.66}}}, "ground_state": {"method": "r²SCAN", "program": "dft", "energy_above_hull_meV_per_atom": 153, "magnetic_order": "antiferromagnetic"}, "notes_on_the_results": {"notes": ["By Löwdin's projections, Co's d orbitals hold 7.75 electrons, and dxy + dx²−y² − (dxz + dyz)/2 − dz² is −0.18, with z along the axis of Vzz. These counts move charge from anions to cations, so they compare only between sites with like neighbours, and to about 0.03 electron. A positive imbalance makes Vzz more positive, but uneven p orbitals, which aren't counted, often outweigh it.", "At Sr1, Sr2, Ge1 and Ge2, a coarser mesh of k-points may change the gradient by up to a quarter, or by 0.04 × 10²¹ V/m² where it is small.", "The remaining notes are on the crystal's structure and ground state.", "A non-collinear magnetic order, of which none was calculated, is likely to be lower.", "In its magnetic order, a distortion strains the crystal by up to 0.5% and shifts atoms by up to 0.05 Å, which is averaged out in the structure that is given."]}, "run_times": {"this_property": ["r²SCAN single point with electric field gradients, 2 runs (20 atoms, spin-polarised): 94 s (210 k-points) and 3.1 min (420 k-points) on 16 vCPUs (AMD EPYC).", "r²SCAN single point (20 atoms, 288 k-points, spin-polarised): 5.1 min on 16 vCPUs (Intel Xeon).", "Together these used 2.6 vCPU-hours."]}}